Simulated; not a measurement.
{"formula": "MnGeO4", "space_group": "Cmmm", "property": "surface energy and band edges", "of": {"face": "(1 1 0)", "terminations": ["O, with Ge at 0.85 Å beneath it as cut", "O, with Mn at 0.86 Å beneath it as cut"]}, "method": {"name": "r²SCAN+U (U = 1.7 eV on Mn) on a slab, with HSE06 for the band edges that are marked so", "program": "dft", "known_error": "Magnets with a gap are untested, and on ten faces of other crystals ionisation energies were on average 0.8 eV too low in r²SCAN and 0.4 eV off in HSE06, and up to 1.7 and 1.1 too low. No slab in those tests had a U."}, "notes": ["The slab was started in the crystal's magnetic order, and no other was tried at the face.", "The band edges are the crystal's own, and leave out the face's states in the gap, which either side may hold.", "The moments are sizes, for each element's outermost atoms, however deep those lie. Each is within a sphere whose radius is about 0.4 of its atom's shortest bond, so a change in that bond at the face changes the value by that alone.", "The cut breaks 7.9 Ge–O (1.91 Å) and 7.9 Mn–O (1.90 Å) bonds per nm², for the two new faces together.", "The slab's two sides differ, so its energy and stress are their means, and any pair of numbers is in the order of the terminations.", "With a U, the d or f electrons at a face may have several states, and no other was sought.", "The slab is bare and stoichiometric. A learned potential (PET-OMat) chose its cut and starting positions, from which r²SCAN+U relaxed it, with its middle held. A reconstruction may have been missed.", "The remaining notes are on the crystal's structure and ground state.", "In our tests on oxides, the gap in r²SCAN with a U missed measured ones by 0.5 eV on average, and was about as often too wide as too narrow.", "r²SCAN+U can choose the wrong magnetic order, or give one to a crystal that really has none."], "values": {"mean_surface_energy_J_per_m2": 1.32, "ionisation_energy_eV": [8.25, 7.96], "electron_affinity_eV": [7.24, 6.95], "ionisation_energy_hse06_eV": [9.27, 8.86], "electron_affinity_hse06_eV": [7.11, 6.7], "filled_surface_states_above_valence_top_eV": 0.3, "mean_tensile_surface_stress_averaged_over_directions_N_per_m": 1.8, "outer_atoms_move_out_from_slab_middle_A": [{"O": 0.14}, {"O": 0.01}], "moment_within_spheres_of_topmost_atoms_μB": [{"Mn": 2.59}, {"Mn": 2.59}], "their_moment_within_spheres_in_the_crystal_μB": [{"Mn": 2.57}, {"Mn": 2.57}]}, "structure": {"cell": {"a": 6.216, "b": 6.245, "c": 2.875}, "sites": [["Mn", "2a", 0, 0, 0], ["Ge", "2c", 0.5, 0, 0.5], ["O", "4g", 0.3064, 0, 0], ["O", "4j", 0, 0.1948, 0.5]], "relaxed_in": "r²SCAN+U (U = 1.7 eV on Mn)", "starting_structure": "a guess, made by putting other elements into another crystal's structure, and relaxing or resizing it with learned potentials", "slab": {"atoms": 60, "thickness_A": 22.0, "surface_cell": {"a": 2.88, "b": 8.81, "gamma": 90.0}}}, "ground_state": {"method": "r²SCAN+U", "program": "dft", "energy_above_hull_meV_per_atom": 0, "magnetic_order": "antiferromagnetic"}, "run_times": {"this_property": ["The learned potential PET-OMat, first guess at the structure, which DFT may not use (12 atoms): 9 s on 4 vCPUs (AMD EPYC).", "The learned potential PET-OMat, screening and relaxations of candidate slabs, 3 runs (at most 96 atoms): from 38 s (1 face) to 6.5 min (13 faces) on 16 vCPUs, summing to 8.8 min.", "r²SCAN+U relaxation in a fixed cell, 6 runs (spin-polarised, cell with vacuum): from 15 s (24 atoms, 18 k-points, 5 steps) to 2.5 min (60 atoms, 24 k-points, 6 steps) on 16 vCPUs (Intel Xeon), summing to 5.0 min.", "r²SCAN+U single point, 8 runs (spin-polarised, cell with vacuum): from 18 s (24 atoms, 50 k-points) to 79 s (36 atoms, 50 k-points) on 16 vCPUs (Intel Xeon), summing to 6.9 min.", "r²SCAN+U single point, 6 runs (spin-polarised): from 7 s (12 atoms, 126 k-points) to 40 s (12 atoms, 300 k-points) on 4 vCPUs (Intel Xeon), summing to 2.8 min.", "r²SCAN+U single point with band energies, 3 runs (bands at 34 k-points, spin-polarised, cell with vacuum): from 55 s (36 atoms, 50 k-points) to 2.0 min (60 atoms, 40 k-points) on 16 vCPUs (Intel Xeon), summing to 3.8 min.", "r²SCAN+U single point with band energies (12 atoms, 72 k-points, bands at 1 k-point, spin-polarised): 6 s on 4 vCPUs (Intel Xeon).", "HSE06 single point, 4 runs (spin-polarised): from 27 s (12 atoms, 72 k-points) to 8.5 min (36 atoms, 12 k-points, cell with vacuum) on 16 vCPUs (Intel Xeon), summing to 15 min.", "Together these used 11 vCPU-hours.", "These runs were for 3 cuts of its faces together."]}}